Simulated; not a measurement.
{"property": "adsorption energy", "adsorbate": "XeF2", "adsorbate_name": "xenon difluoride", "adsorbate_formula": "F2Xe", "surface": "bare wurtzite ZnO(10-10)", "series": ["Adsorption of fluorinating gases on bare wurtzite ZnO(10-10), changing the gas", "Adsorption of XeF2 on the bare nonpolar faces of hexagonal semiconductors, changing the compound", "Adsorption of XeF2 on bare oxides, changing the oxide", "Adsorption of XeF2 on wurtzite ZnO(10-10), changing how the surface is ended"], "definition": "The energy of the slab with one adsorbate, less those of the relaxed clean slab and the free adsorbate, so that a negative one means binding. It has no zero-point, thermal or spin–orbit term.", "method": "Plane-wave PAW DFT, with a dipole correction and Gaussian smearing of 0.01 eV, extrapolated to none. r²SCAN+rVV10 relaxed the slabs at a cutoff of 570 eV with the Γ point. rev-vdW-DF2, RPBE-D3, HSE06-D3 and ωB97M-V are self-consistent single points on those structures, at 510 eV (570 for ωB97M-V). D3 is the dftd3 library's, with zero damping for RPBE and Becke–Johnson damping for HSE06. The free adsorbate is in a box, at Γ. The DFT code's cutoffs are the middle of a smooth edge, and its single points have its search for lower electronic states. The slab's runs have no spin, and that with the adsorbate was tested for a magnetic state.", "slab": "The slab was cut from the bulk crystal, with 4 bilayers, of which the lowest 2 are held. Its back is bare and relaxed. Its cell has 64 Zn and 64 O, and one adsorbate on one side, which is 0.75 per nm².", "search": "The learned potential PET-MAD with D3 proposed poses from 80 starts and 24 further moves, and a second search proposed other sites for a product. DFT took a few steps in 13 trials, and went on to relax 5. The search was for the whole molecule, and didn't look for its reactions, whose products may lie much lower. Starts were put in contact, so a barrier may lie between the gas and a structure here.", "known_errors": "Against 25 measured energies of small molecules on bare MgO, TiO₂ and ZnO, r²SCAN+rVV10 passed our check. It missed them by 0.12 eV on average (20% of their mean), always binding too strongly, and changes between like cases by 0.08 eV (23%). The other methods' errors in the energies were 9% in rev-vdW-DF2, 17% in RPBE-D3, 24% in HSE06-D3 and 19% in ωB97M-V. None of those adsorbates had F or Xe, so this case counts as unchecked. In 76 adsorptions of molecules on silicon and, less often, its oxide and nitride, mostly weak ones, the mean differences from our values corrected to CCSD(T) were 8% (0.05 eV) for r²SCAN+rVV10, 10% for rev-vdW-DF2, 12% for ωB97M-V, 15% for RPBE-D3 and 17% for HSE06-D3. In 70 random cases, two searches that were at least as thorough as this one differed by over 0.05 eV in five (by up to 1.2 eV, or about 50%), and in a sixth only one of them found a minimum with the molecule whole. So a lower structure is missed in a few per cent or more. In 25 cases, 1.3 to 2 times the area moved the energy by 0.02 eV on average (1%), and 0.19 at most. In 27 cases on nine crystalline faces, a slab half as thick again moved it by 0.01 eV on average (1%) and 0.08 at most, but on rutile TiO₂(110) the thickness moved it by up to 0.3 eV (12%).", "adsorption_energy_eV": {"r²SCAN+rVV10": -0.88, "rev-vdW-DF2": -0.7, "RPBE-D3": -0.64, "HSE06-D3": -0.8, "ωB97M-V": -0.86}, "agreement": "The 5 functionals agree on the sign. They span 0.24 eV, or 27% of r²SCAN+rVV10's value.", "lower_product_from_another_start": {"about": "So in r²SCAN+rVV10 the whole adsorbate is at best metastable. The barrier to this wasn't calculated and may be high, and other products may lie lower.", "mesh": "This state may have a partly filled band, so it and the clean slab also had single points with a Γ-centred 3×3 mesh. Those raise its energy in r²SCAN+rVV10 by 0.28 eV (9% of the first value), and give the values here.", "binding": "It is split into Xe (bonded to the surface's Zn) and 2 × F (bonded to the surface's Zn). Within the adsorbate 2 Xe–F bonds opened.", "energy_from_the_same_zero_eV": {"r²SCAN+rVV10": -2.74, "rev-vdW-DF2": -2.35, "RPBE-D3": -2.49, "HSE06-D3": null, "ωB97M-V": null}, "why_null": {"HSE06-D3": "It was run only on the first mesh, which is too coarse for this state.", "ωB97M-V": "This state may have a partly filled band, which a hybrid with full exchange at long range doesn't suit."}, "the_same_on_the_first_mesh_which_is_too_coarse_eV": {"r²SCAN+rVV10": -3.02, "rev-vdW-DF2": -2.62, "RPBE-D3": -2.76, "HSE06-D3": -1.22, "ωB97M-V": null}}, "log10_of_the_desorption_rate_per_s": {"about": "Only an estimate, which takes the binding energy for the barrier. Its prefactor of 1e16 per second is assumed, and could be off by two or three powers of ten. Each 0.1 eV of error in the energy is about another, and r²SCAN+rVV10 mostly binds too strongly, so the true rate is probably higher, and may lie outside the range. A reaction may come first.", "150 °C": {"r²SCAN+rVV10": 6, "range_over_the_functionals": [6, 8]}, "300 °C": {"r²SCAN+rVV10": 8, "range_over_the_functionals": [8, 10]}}, "in_r²SCAN+rVV10": {"geometry": {"about": "A bond here is a distance within 0.4 Å of the sum of two covalent radii, or 0.3 Å with H.", "binding": "1 of its F is bonded to 1 Zn of the surface.", "bonds_to_the_surface": {"adsorbate F (which had bonds to 1 Xe) to surface Zn (which had bonds to 3 O)": {"ang": [2.06], "bond_index_ICOBI": [0.11]}}, "height_of_its_lowest_F_over_the_outermost_O_ang": 1.76, "its_most_changed_bonds_free_and_adsorbed_ang": {"Xe–F": [[1.993, 2.089], [1.993, 1.969]]}, "largest_move_in_the_slab_but_for_H_ang": {"Zn": 0.23}, "shortest_distance_to_its_periodic_images_ang": 8.33}, "parts_of_the_energy_eV": {"straining_the_slab": 0.12, "straining_the_adsorbate": 0.07, "joining_the_two_in_those_shapes": -1.07}, "rVV10's_term_within_the_whole_eV": -0.23, "bader_charges_e": {"net_on_the_adsorbate's_atoms": -0.02, "at_its_closest_bonds_before_and_after": {"adsorbate F (which had bonds to 1 Xe)": [-0.6, -0.65], "surface Zn (which had bonds to 3 O)": [1.25, 1.32]}}, "dipole_of_the_free_adsorbate_debye": 0.0, "shift_of_the_vacuum_level_on_adsorption_eV": -0.25, "vibrations": {"about": "Harmonic and unscaled. The slab is fixed but for atoms bonded to the adsorbate (unless 6.5 or more times as heavy as their partner), so some modes are partly the slab's. The zero-point change is with all of it fixed. The adsorbed list has only modes with over 12% of their kinetic energy on the adsorbate. Modes against the surface are rough, and those under 100 cm⁻¹ aren't listed.", "free_per_cm": [549, 508, 209, 208], "adsorbed_per_cm": [536, 424, 275, 261, 195, 163, 112], "change_of_zero_point_energy_on_adsorption_eV": 0.01}, "structure": {"about": "In Å, from the slab's nearest atom, with z along the outward normal.", "cell_ang": [[12.903, 0.0, 0.0], [0.0, 10.392, 0.0], [0.0, 0.0, 30.0]], "adsorbate": ["Xe -1.47 -2.22 2.66", "F -2.75 -3.48 3.45", "F -0.11 -0.83 1.89"], "nearest_atoms_of_the_slab": ["Zn 0.00 0.00 0.00", "O -0.02 -3.36 0.12", "O -1.60 -0.77 -0.83", "O 1.59 -0.77 -0.82", "O 0.00 1.86 0.11", "O -3.20 -3.33 0.14", "Zn -1.61 -2.73 -0.78", "Zn 1.61 -2.72 -0.68", "Zn -3.22 0.06 -0.25", "Zn 3.21 0.04 -0.22"]}}, "orbital_levels_from_the_vacuum_eV": {"about": "A thin slab's edges differ from a thick crystal's, and may be those of either face. An empty level within 1.2 eV of the vacuum is left out.", "r²SCAN+rVV10": {"clean_slab_over_the_whole_zone": {"highest_filled": -5.9, "lowest_empty": -4.64}, "free_adsorbate": {"highest_filled": -8.55, "lowest_empty": -3.85}, "with_the_adsorbate_on_the_mesh": {"highest_filled": -5.66, "lowest_empty": -4.61, "shares_of_those_on_the_adsorbate": [0.0, 0.88]}}, "HSE06": {"clean_slab_over_the_whole_zone": {"highest_filled": -6.7, "lowest_empty": -4.16}, "free_adsorbate": {"highest_filled": -9.5, "lowest_empty": -3.48}, "with_the_adsorbate_on_the_mesh": {"highest_filled": -6.43, "lowest_empty": -4.21, "shares_of_those_on_the_adsorbate": [0.0, 0.92]}}}, "runs_below": "They are those on the slab with its adsorbate, and any that ran out of memory. The references' had like inputs, and are left out with their warnings. The first steps were stopped after six on purpose, which the DFT code can call a failure.", "run_times": ["search for poses with the learned potential PET-MAD-S 1.6.0 and D3 (131 atoms): 916 s on 16 vCPUs (AMD EPYC).", "r²SCAN+rVV10 first steps from several poses in the DFT code, 4 runs (131 atoms): 357 to 942 s each on 8 vCPUs (AMD EPYC, Intel Xeon).", "r²SCAN+rVV10 relaxation, 4 runs (131 atoms): 64 to 463 s each on 8 vCPUs (AMD EPYC, Intel Xeon).", "relaxations with a learned potential, and not DFT (131 atoms): 26 s on one shared H100.", "r²SCAN+rVV10 forces at displaced structures, for vibrations, in the DFT code (131 atoms): 1,794 s on 8 vCPUs (Intel Xeon).", "r²SCAN+rVV10 single point (131 atoms): 296 s on 8 vCPUs (AMD EPYC).", "run in the DFT code that needed more memory: 112 s on 8 vCPUs (AMD EPYC).", "r²SCAN+rVV10 single point, 2 runs (131 atoms): 118 to 727 s each on 16 vCPUs (AMD EPYC, Intel Xeon).", "rev-vdW-DF2 and RPBE single points, 2 runs (131 atoms): 70 to 86 s each on 8 vCPUs (AMD EPYC, Intel Xeon).", "HSE06 single point, 2 runs (131 atoms): 901 to 1,956 s each on 8 vCPUs (Intel Xeon).", "ωB97M-V single point, 2 runs (131 atoms): 2,862 to 3,214 s each on 8 vCPUs (Intel Xeon).", "rev-vdW-DF2 single point (131 atoms): 110 s on 16 vCPUs (AMD EPYC).", "RPBE single point (131 atoms): 72 s on 16 vCPUs (AMD EPYC)."]}